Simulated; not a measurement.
{"formula": "C4H17B11", "space_group": "P2_1/m", "property": "effective masses", "method": {"name": "r²SCAN+rVV10 without spin–orbit coupling or phonons, as the bare bands' conductivity masses, averaged over each edge's carriers at 300 K", "program": "The DFT code and BoltzTraP2 26.3.1", "known_error": "We have no test on crystals of molecules or on bands as narrow as its electrons', whose masses depend strongly on the functional, and whose real carriers often hop as small polarons."}, "notes": ["A carrier's mass is the harmonic mean over directions.", "The distance to the next band is the least at one k-point, among the states within 0.1 eV of the edge.", "Values are capped at 50 mₑ. A heavier mass is only rough, and the interpolation's noise can make it far too light.", "Coordinates of k are in the reciprocal axes of the conventional cell.", "The remaining notes are on the crystal's structure and ground state.", "In a crystal of molecules, the gap in r²SCAN+rVV10 was typically 35 to 45% narrower than by G₀W₀ in our tests."], "values": {"electron_mass_mₑ": 4.2, "electron_masses_by_direction_mₑ": {"at 5° from the normal to the ab plane": 1.7, "at 5° from a": 11, "along b": 25}, "electron_density_of_states_mass_mₑ": 8.8, "effective_density_of_conduction_states_at_300_K_per_cm3": 6.6e+20, "conduction_bottom_at": "near k = (0.07, 0, −0.08)", "distance_to_the_next_conduction_band_eV": 0.0, "hole_mass_mₑ": 2.6, "hole_masses_by_direction_mₑ": {"along b": 1.5, "along [101]": 2.2, "at 9° from [10−1]": "over 50"}, "hole_density_of_states_mass_mₑ": 4.0, "effective_density_of_valence_states_at_300_K_per_cm3": 2e+20, "valence_top_at": "near k = (0.07, 0, −0.08)", "distance_to_the_next_valence_band_eV": 0.14}, "structure": {"cell": {"a": 6.871, "b": 11.144, "c": 7.871, "beta": 115.11}, "sites": [["C", "4f", 0.1495, 0.1212, 0.2537], ["C", "4f", 0.2255, 0.1856, 0.4377], ["H", "2e", 0.013, 0.25, 0.8461], ["H", "2e", 0.513, 0.25, 0.1109], ["H", "2e", 0.608, 0.25, 0.5165], ["H", "4f", 0.0071, 0.6555, 0.8437], ["H", "4f", 0.0656, 0.6137, 0.4903], ["H", "4f", 0.2616, 0.1368, 0.1904], ["H", "4f", 0.137, 0.0253, 0.2719], ["H", "4f", 0.3016, 0.0298, 0.8947], ["H", "4f", 0.2805, 0.6181, 0.1188], ["H", "4f", 0.3782, 0.0049, 0.5698], ["B", "2e", 0.1527, 0.25, 0.7945], ["B", "2e", 0.4359, 0.25, 0.9437], ["B", "2e", 0.4918, 0.25, 0.5927], ["B", "4f", 0.1006, 0.1626, 0.5965], ["B", "4f", 0.312, 0.1195, 0.8176], ["B", "4f", 0.3546, 0.1027, 0.6168], ["B", "4f", 0.4449, 0.6722, 0.1834]], "relaxed_in": "r²SCAN+rVV10", "starting_structure": "a measured one from the Crystallography Open Database"}, "ground_state": {"method": "r²SCAN+rVV10", "program": "dft", "energy_above_hull_meV_per_atom": 67, "magnetic_order": "none"}, "notes_on_the_results": {"notes": ["Holes, whose edge lies at a point near k = (0.07, 0, −0.08): 1.49 mₑ along b, 2.20 along [101] and 73 at 9° from [10−1], with a harmonic mean of 2.64. Their density-of-states mass, with all bands and valleys, is 4.04 mₑ. At the edge's own wavevector, the next band lies 0.34 eV lower. Among the states within 0.1 eV of the edge, that vertical distance falls to about 0.14 eV.", "The remaining notes are on the crystal's structure and ground state.", "Its volume ends 9% smaller than in the measured structure from which it began. The calculation leaves out thermal and zero-point expansion."]}, "run_times": {"this_property": ["r²SCAN+rVV10 single point with band energies, 7 runs (64 atoms, 18 k-points): from 9 s (bands at 1 k-point) to 48 s (bands at 320 k-points) on 16 vCPUs, summing to 3.2 min.", "BoltzTraP2, band interpolation and Boltzmann transport (64 atoms, 7 bands, 549 irreducible k-points): 11 s on 4 vCPUs (AMD EPYC).", "Together these used 52 vCPU-minutes."]}}